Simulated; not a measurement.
{"formula": "CoNiAl2", "space_group": "P4/mmm", "property": "magnetic ground state among collinear orders", "method": {"name": "r²SCAN", "program": "dft", "known_error": "On metals of V to Ni other than oxides and halides in our tests, it told rightly whether a magnet has a net moment or is an antiferromagnet in 82 of 96, made strong magnets' net moments 14% too large on average, and gave moments to 13 of 22 that have no magnetic order. Its competing phases and elements may have used one too. Put on one zero, their energies agreed within 0.13 meV per atom in nine of ten, but about one magnetic run in fifty ended in another state."}, "notes": ["The moments are spins alone, and a site's is that within a sphere whose radius is about 0.4 of its atom's shortest bond.", "The polarisation is averaged over about 0.1 eV.", "Moments that are too large can reverse the polarisation's sign, as they do in iron.", "In our tests r²SCAN made most magnetic metals' net moments too large, a few by over half. A weak moment can be several times too large, and even a large one may not be real."], "caution": "Some of these results are doubtful; see the notes after them.", "structure": {"cell": {"a": 2.869, "c": 5.641}, "sites": [["Co", "1a", 0, 0, 0], ["Ni", "1b", 0, 0, 0.5], ["Al", "2h", 0.5, 0.5, 0.2446]], "relaxed_in": "r²SCAN", "starting_structure": "a calculated one from the Materials Project"}, "values": {"magnetic_order": "ferromagnetic", "kind_of_order_is_decided_in_this_method": true, "net_moment_μB_per_formula_unit": 0.71, "magnetisation_T": 0.18, "site_moments_μB": {"Co": 0.77, "Ni": 0.11}, "spin_polarisation_at_fermi_level_percent": 23, "list_of_orders": [{"order": "parallel spins", "energy_meV_per_magnetic_atom": 0}, {"order": "spins opposed in half of the Co–Co pairs at 2.87 Å, all at 4.06 Å and none at 5.64 Å", "energy_meV_per_magnetic_atom": 25}, {"order": "spins opposed in 1/4 of the Co–Co pairs at 2.87 Å, half at 4.06 Å and none at 5.64 Å", "energy_meV_per_magnetic_atom": 26}, {"order": "spins opposed in none of the Co–Co pairs at 2.87 Å, none at 4.06 Å and all at 5.64 Å", "energy_meV_per_magnetic_atom": 45}, {"order": "spins opposed in all of the Co–Co pairs at 2.87 Å, none at 4.06 Å and none at 5.64 Å", "energy_meV_per_magnetic_atom": 83}]}, "ground_state": {"method": "r²SCAN", "program": "dft", "energy_above_hull_meV_per_atom": 0}, "notes_on_the_results": {"notes": ["By their coarse meshes of k-points, the list's energies can be several meV off.", "This is the lowest state found from ten collinear starts. The list's distances and energies, per Co, are from rougher runs with fewer k-points, on the structure relaxed from parallel spins. With the two compared states relaxed and with the full k-points, the best other state lies 12.9 meV per Co higher. The list leaves out further states, from +59 up."]}}